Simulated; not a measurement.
{"series": "IrF6* + H* → IrF5* + HF* on Ir(211)", "what_changes": "the layer that covers the face", "about": "These values are gathered from the members' own records, and the series may have further members that aren't given here. A pair of members is compared in the methods that have both. The methods disagree on it if two put it in opposite orders, each by more than any stated margin, and it's otherwise too close to tell if one is within that margin. Signs are counted likewise. A percentage is null where the mean size is within the margin. Agreement between methods doesn't show that they're right.", "quantities": [{"quantity": "the top above the reactants, in eV", "methods_and_checks": ["Plane-wave PAW DFT. rev-vdW-DF2 made the structures and vibrations, from starts that learned potentials proposed, and r²SCAN+rVV10, optB88-vdW and RPBE are single points on those structures. optB88-vdW is close kin to rev-vdW-DF2, so their agreement shows little. RPBE has no dispersion, so it binds large fragments too weakly, to the slab and to each other. A star marks what is adsorbed. Energies are electronic, with no zero-point energy unless they say so. PET-MAD ran with D3 dispersion. A covered cell keeps its whole layer, and no barrier to getting through that is counted. Against 15 barriers of small molecules on Ru, Rh, Ir and NiAl, derived from measurements (three are those of functionals that match molecular beams, one of them RPBE), the mean absolute error was 0.41 eV (46% of the mean size) in rev-vdW-DF2, 0.50 (55%) in r²SCAN+rVV10, 0.35 (39%) in optB88-vdW and 0.16 (18%) in RPBE. On average rev-vdW-DF2 put the 7 from the gas 0.56 eV (77%) too low, the 5 splittings on the surface 0.29 eV (31%) too low and the 3 recombinations 0.28 eV (22%) too high. In rev-vdW-DF2, 29 differences between them of over 0.2 eV (0.87 on average) were 58% off, and 86% had the right sign. So rev-vdW-DF2 missed our pass mark (0.2 eV and 25%, with differences under 50% off and 85% right in sign). RPBE met it. Trends between faces are barely tested. No measured case had a halogen, a precursor or a large ligand, or was on Mo or a silicide. That check is of clean faces. Among spectators only two values were checked, water's binding among O on Ru and CO's barrier to burning among O on Rh (with 0.44 of a layer, against the measured 0.5), and the mean absolute error was 0.18 eV (20% of the mean size) in rev-vdW-DF2, 0.33 (37%) in r²SCAN+rVV10, 0.18 (21%) in optB88-vdW and 0.27 (30%) in RPBE. These are too few for a pass."], "members": [{"member": "none", "note": "On the lowest proposed path DFT couldn't converge this step's saddle, so the barrier is only an estimate, which may be too high or too low.", "r²SCAN+rVV10": 1.19, "optB88-vdW": 1.09, "RPBE": 1.34}, {"member": "H*, 6 in the cell, or 5.5 a nm²", "note": "On the lowest proposed path DFT couldn't converge this step's saddle, so the barrier is only an estimate, which may be too high or too low. Its own record lists doubts.", "rev-vdW-DF2": 0.8, "r²SCAN+rVV10": 0.91, "optB88-vdW": 0.86, "RPBE": 0.99}]}]}